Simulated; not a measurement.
{"formula": "TiPtSn", "space_group": "F-43m", "property": "relaxed structure and ground state", "method": {"name": "r²SCAN", "program": "ABINIT 10.8.3", "in_general": "The crystal is relaxed with density functional theory in ABINIT, a plane-wave PAW code, using r²SCAN, a meta-GGA functional, with spin. DFT starts from a learned potential's guess (PET-MAD or PET-OMat) where that lies near the starting structure, and from the starting structure too where the guess goes far. A few collinear magnetic orders are tried wherever a moment survives, and the relaxation keeps the starting symmetry unless such an order lowers it. All this is at 0 K, for perfectly ordered crystals, without zero-point energy, spin–orbit coupling, a Hubbard U or long-range dispersion forces. ABINIT's PAW files are the JTH set, which was made with PBE."}, "values": {"volume_Å3_per_atom": 19.81, "density_g_per_cm3": 10.11, "formation_energy_eV_per_atom": -0.946, "band_gap_eV": 0.99, "least_direct_gap_eV": 1.66, "magnetic_order": "none"}, "structure": {"cell": {"a": 6.194}, "sites": [["Ti", "4a", 0, 0, 0], ["Pt", "4c", 0.25, 0.25, 0.25], ["Sn", "4b", 0.5, 0.5, 0.5]], "relaxed_in": "r²SCAN", "starting_structure": "a measured one from the Crystallography Open Database", "before_relaxation": {"space_group": "F-43m", "cell": {"a": 6.16}, "sites": [["Ti", "4a", 0, 0, 0], ["Pt", "4c", 0.25, 0.25, 0.25], ["Sn", "4b", 0.5, 0.5, 0.5]]}}, "measured": ["Measured at an unlisted temperature: a = 6.160 Å (Palstra et al., Journal of Magnetism and Magnetic Materials 67, 331, 1987; COD 1522660). The relaxed volume is 1.7% larger."], "notes_on_the_results": {"notes": ["Relaxed TiPtSn: space group F-43m, 3 atoms in the primitive cell, 19.81 Å³ per atom, 10.11 g/cm³", "Neighbours: Ti has 4 Pt at 2.68 Å and 6 Sn at 3.10 Å. Pt has 4 Ti at 2.68 Å and 4 Sn at 2.68 Å. Sn has 4 Pt at 2.68 Å and 6 Ti at 3.10 Å.", "Formation energy: −0.946 eV per atom, from ω-Ti (space group P6/mmm, lower in r²SCAN than its usual form), fcc Pt (space group Fm-3m) and grey Sn (space group Fd-3m).", "Magnetism: no moments survive from a start with parallel spins.", "Band gap (r²SCAN): 0.99 eV, indirect, from Γ to X. The least direct gap is 1.66 eV, at a point near k = (0.28, 0.28, 0). Here k is in the reciprocal axes of the conventional cell."]}, "run_times": {"this_calculation": ["ABINIT, r²SCAN single point, 2 runs (3 atoms): 52 s (7×7×7 k-mesh) and 53 s (5×5×5 k-mesh, spin-polarised, light settings) on 16 vCPUs (Intel Xeon).", "The learned potential PET-OMat, finite-difference Hessian to precondition DFT's relaxation (3 atoms): 12 s on 4 vCPUs (AMD EPYC).", "ABINIT, r²SCAN relaxation (3 atoms, 5×5×5 k-mesh, 2 steps): 46 s on 16 vCPUs (Intel Xeon).", "ABINIT, r²SCAN single point with band energies (3 atoms, 6×6×6 k-mesh, bands at 61 k-points): 65 s on 16 vCPUs (Intel Xeon).", "Together these used 58 vCPU-minutes."]}}